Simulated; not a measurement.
{"formula": "GaP3O9", "space_group": "P2_1/c", "property": "large polarons", "method": {"name": "r²SCAN, by Fröhlich's model and Feynman's solution of it, from the band masses, the Born charges and the vibrations at Γ", "program": "dft", "known_error": "In our tests on six simple semiconductors and halides, the electrons' coupling lay within 20% of the value that follows from measurements in five (listed by Devreese, arXiv:cond-mat/0004497) and was half of it in CuCl (whose measured phonon we took from memory), and holes, edges of d or f bands and compounds of Pb, Bi or Po weren't tested."}, "notes": ["Masses are in electron masses, at the polar phonons' energy from each band edge, and α is the Fröhlich coupling. The model leaves out short-range forces, which can trap a carrier whatever its α.", "Here k is in the reciprocal vectors of the cell that is given.", "The remaining notes are on the crystal's structure and ground state.", "The gap in r²SCAN is typically 20 to 30% too narrow, by our tests."], "caution": "Some of these results are doubtful; see the notes after them.", "structure": {"cell": {"a": 6.204, "b": 15.243, "c": 8.303, "beta": 105.77}, "sites": [["Ga", "4e", 0.1179, 0.1377, 0.3779], ["P", "4e", 0.149, 0.0444, 0.7208], ["P", "4e", 0.2043, 0.1615, 0.0171], ["P", "4e", 0.413, 0.613, 0.207], ["O", "4e", 0.055, 0.0111, 0.34], ["O", "4e", 0.0635, 0.1535, 0.1356], ["O", "4e", 0.1609, 0.0748, 0.9057], ["O", "4e", 0.1745, 0.1221, 0.6188], ["O", "4e", 0.1801, 0.2385, 0.9052], ["O", "4e", 0.1967, 0.6599, 0.1425], ["O", "4e", 0.3702, 0.5142, 0.2545], ["O", "4e", 0.432, 0.1123, 0.4016], ["O", "4e", 0.4641, 0.1531, 0.1141]], "relaxed_in": "r²SCAN", "starting_structure": "a calculated one from the Materials Cloud three-dimensional crystals database, as copied in the data set Massive Atomic Diversity"}, "values": {"electron_frohlich_coupling": 2.32, "electron_polaron_binding_meV": 186, "electron_polaron_mass_m_e": 0.89, "hole_frohlich_coupling": 8.26, "hole_polaron_binding_meV": null, "hole_polaron_mass_m_e": null, "mean_longitudinal_polar_phonon_meV": 78}, "ground_state": {"method": "r²SCAN", "program": "dft", "energy_above_hull_meV_per_atom": 0, "magnetic_order": "none"}, "notes_on_the_results": {"notes": ["ε∞ is 2.28 and ε₀ is 4.63, and 1/ε∞ − 1/ε₀, as a mean over directions, is 0.222. The longitudinal polar modes that screen most lie between 29 and 164 meV. One mean stands for them only roughly.", "Electrons, at Γ: the conductivity mass is 0.56, and α uses ⟨√m⟩² = 0.56. Summed over the polar modes, α is 2.32, and with a mean phonon of 78 meV the length √(ħ/2mω) is 9.4 Å. The polaron is bound by 186 meV, and its mass is 0.89.", "Holes, at a point near k = (0.17, 0, 0.13): the conductivity mass is 10, and α uses ⟨√m⟩² = 7.1. Summed over the polar modes, α is 8.26, and with a mean phonon of 78 meV the length √(ħ/2mω) is 2.6 Å. The polaron is bound by 790 meV, and its mass is 430. By direction and band, the masses run from about 4.5 to 14 or more, so one mass stands for them only roughly. The polaron's binding and mass count as no value, since so strongly coupled a carrier may well trap itself and hop, which a large polaron's model doesn't describe.", "Each band within 0.12 eV of an edge is calculated out to 0.4 Å⁻¹ from it, and interpolated smoothly between the calculated directions. The conductivity mass is from the carriers' mean squared speed in those bands, by Boltzmann's weights. Their kT is set to two fifths of the phonons' energy, so that a parabolic band's current would be carried at that energy.", "For the coupling and the range of masses, a band is taken as a parabola in each direction, which understates α and the polaron's mass where it flattens further out. Where it doesn't reach the phonons' energy, the parabola is fitted where it comes nearest to that, and is rough. In the coupling, a split-off band counts by its Boltzmann factor at 300 K, or is left out if it's over 0.04 eV away and flat in some direction. A polaron's mass is the conductivity mass times the factor that Feynman's whole solution gives for the ellipsoid that best fits its band."]}, "run_times": {"this_property": ["r²SCAN DFPT Γ-point phonons, permittivity and Born charges with their ground state (52 atoms, 12 k-points, further k-points of its own for the field's response): 3.6 min on 16 vCPUs (AMD EPYC).", "r²SCAN single point with band energies, 3 runs (52 atoms, 12 k-points): from 10 s (bands at 1 k-point) to 2.2 min (bands at 197 k-points) on 16 vCPUs, summing to 3.5 min.", "Together these used 1.9 vCPU-hours."]}}